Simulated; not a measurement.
{"title": "A matched pair for the selective deposition of HfO₂: HfCl₄, with pyridine as the inhibitor, on oxidised Ru and on SiO₂", "precursor": "HfCl₄ [hafnium tetrachloride]", "inhibitor": "pyridine", "series": ["Selective deposition: HfCl₄ [hafnium tetrachloride], after pyridine, on two surfaces. The first is each member in turn, and the second is amorphous SiO₂ with 4.1 OH per nm²", "Selective deposition: HfCl₄ [hafnium tetrachloride], after each inhibitor, on two surfaces. The first is a disordered RuO₂ layer on Ru(0001), with 3.8 OH per nm² (a model of ruthenium's native oxide), and the second is amorphous SiO₂ with 4.1 OH per nm²"], "method": "Plane-wave PAW DFT, on periodic slabs. Learned potentials quenched any glass and proposed the poses and paths, and r²SCAN+rVV10 refined the lowest, so it gives the structures, bond lengths and charges. The other functionals' energies are single points on those structures, with hybrids only where the slab has a gap. A lower pose or path may exist, and only a few sorts of first reaction were searched. On a layer those were up to three sorts at what is left of the surface, and one attack on the inhibitor.", "known_errors": "Such calculations failed our test of whether they predict a measured selectivity. A kinetic rule, which we fixed beforehand, turned their energies into a call of growth on one surface, on the other, or with no selectivity. It was right for 22 of 50 published cases (44%), where always saying “no selectivity” is right for 25. Of the 25 selective cases it got 6 and had 3 backwards, and it called 9 of the other 25 selective. Where all the functionals agreed it was right for 19 of 38. On 24 further cases it got 11, as does that same guess. This tests the slabs, the energies and that rule together, and says nothing of any one energy's accuracy. The simpler comparisons of rates that are given here weren't tested themselves, and neither they nor the methods' agreement should be read as a forecast of whether or where a film grows. Each surface is one small, ideal patch, which is taken to stay as it is. A rate is that of the most reactive site that was found, however scarce, so a face with few such sites can seem as reactive as one with many. Steps, grain boundaries, dirt, later reactions, the precursor's decomposition in the gas and the growth of nuclei are left out, so a ratio of first steps' rates isn't a film's selectivity. This method's transition states missed our check against measurements: r²SCAN+rVV10 put 18 of 19, mostly of small molecules on silicon and metals, lower against the gas than experiments do, and was off by 0.38 eV on average (76% of their mean size, or 3.7 decades in a rate at 250 °C), and rev-vdW-DF2 by 0.30 eV (59%). A second check judged r²SCAN+rVV10's mean errors by pass marks that we fixed beforehand. Its measurements are mostly of small molecules, and its desorptions mostly of weakly bound ones, near 200 K. The 55 free-energy barriers to desorption from metals were 22% off, mostly too high, which passes, but is no better than guessing one value for all (rev-vdW-DF2 was 30% off, mostly too low, and misses). Without Au and Ag r²SCAN+rVV10's error is 32%, which would miss. The 31 on bare oxides and graphite were 18% off, which passes (rev-vdW-DF2 was 29% off, and misses). The 20 prefactors of desorption were 1.5 decades off, mostly too high, which only just passes, but is no better than guessing one value for all. The 16 free-energy barriers to a first reaction on metals were 26% off, mostly too low, which misses (rev-vdW-DF2 was 26% off, mostly too low, and misses). The 14 free-energy barriers to a layer's decomposition on metals were 51% off, mostly too high, which misses, and is no better than guessing one value for all (rev-vdW-DF2 was 50% off, and misses). The worst was four times too high, in a perfect layer that left its fragments no free site, and 3 more layers gave no value. The 10 chances that a precursor reacts at a collision were 4.2 decades off, too high in 8, which misses, and is no better than guessing one value for all (rev-vdW-DF2 was 4.0 decades off, too high in 8, and misses). About half of those references are our estimates from the dose that saturates a face, whereas the calculation is for its best site. The 12 chances that H₂ or CH₄ reacts at a collision with a metal were 1.6 decades off, too high in 12, which passes (rev-vdW-DF2 was 1.0 decades off, too high in 10, and passes). The 43 full layers' densities were 27% off, which misses. On metals the outcome was right for 42 of 43 molecules that react on heating, and 18 of 27 that leave whole, which misses. Another 5 of its slowest cases hadn't ended. No rate was checked for a precursor of Mo, Ru or Hf, on a native oxide, or for any precursor on a layer. The SiO₂ slab isn't in its lowest form. The values here count from the slab as it was prepared, unless they say otherwise.", "definitions": "Energies are electronic ones, in eV, with no zero-point term. A binding energy, a top and a reaction energy count from the surface and the molecule apart, and are negative where they lie lower. A reaction's top is its highest saddle, or what stands in for one, and its products may lie higher still. Its barrier is that top above the whole molecule's bound state, as it's given. No barrier was searched between that state and the gas or a path's start, so the desorption barrier is taken as the binding's size. A reaction's values are those of the site where its path was followed, and its product may lie lower at another. A table of the fastest reaction's rates takes each method's own fastest at each temperature. But on a layer each reaction's way in from the gas was followed too, and gives the top where it's the harder step. A star marks what is bound to the surface, and ·H a molecule or ligand that has taken up a hydrogen.", "rates": {"about": "Rates are by transition-state theory, from each named method's energies on r²SCAN+rVV10's structures, with a value for each temperature. The spread is the range of the methods' logarithms. rev-vdW-DF2 and optB88-vdW are close kin, so their agreement shows little. Gases are ideal, with their translation, rigid rotation, symmetry number and spin. Calculated vibrations are r²SCAN+rVV10's harmonic ones, of the whole molecule and of the surface's light atoms that it engages. A small imaginary one counts as real, and any under 50 cm⁻¹ is raised to that. Vibrations from the clean face are r²SCAN+rVV10's harmonic ones for the same sort of state without the inhibitor, so they leave out any entropy that crowding takes. Estimated vibrations come from a rule of ours, which turns a gas's rigid motions into soft vibrations and is fitted to calculated ones, so their prefactors are only typical ones. On 919 calculated states, most of them outside that fit, it misses the free energy's thermal part by 12% on average (about 13-fold in a rate at 280 °C), and by far more with bulky ligands, so it's shifted to match a like calculated state where there is one. Every site is taken to cover 0.2 nm², to match the calculated one, to ignore its neighbours and to trap each molecule that strikes it while it's empty. Desorption follows from that by detailed balance. “At once” marks a constant over kT/h, about 10¹³ s⁻¹, where this theory fails and no spread is given. A reaction's rate is how fast an unreacted site is converted for good, if that were its only reaction. A product can fall back until its by-product leaves, or until a further step uses it up, which is assumed to take a second. Only the time that a site spends unreacted is counted, so a rate can exceed that step's. A reaction with no barrier, whose product lies below the bound molecule, is taken straight from the gas, with no wait as that molecule, so its rate is an upper limit. The rate includes the wait for a molecule, so it can't exceed the collisions, and methods that all reach that limit may still differ on the barrier. Tunnelling, other conformers and a weakly bound molecule's free gliding are left out, so the spread isn't the whole error. These are single steps on an ideal face, and not rates of growth.", "celsius": [150, 250, 350], "pressures_Pa": {"precursor": 10, "inhibitor": 100}}, "surfaces": {"oxidised Ru": {"is": "a disordered RuO₂ layer on Ru(0001), with 3.8 OH per nm² (a model of ruthenium's native oxide)", "note": "This is one patch of 1.6 nm², whose sites differ from each other and from other patches', and it has many forms of much the same energy. Its thickness and oxygen content were set, and not calculated. In r²SCAN+rVV10 some of its Ru have weak moments, which weren't checked against a measurement.", "work_function_eV": {"r²SCAN+rVV10": 5.54}}, "SiO₂": {"is": "amorphous SiO₂ with 4.1 OH per nm²", "note": "This is one patch of 1.5 nm² of one glass, whose sites differ from each other and from other patches'. It has strained small rings, and hollows about 5 Å deep.", "slab's_band_edges_from_the_vacuum_eV": {"r²SCAN+rVV10": {"highest_filled": -8.15, "lowest_empty": -1.93}, "HSE06-D3(BJ)": {"highest_filled": -9.09, "lowest_empty": -1.75}}}}, "precursor_on_the_clean_surfaces": {"SiO₂": {"cell": "1.45 nm², 101 atoms before the gas, 1×1 k-points and 540 eV", "whole_molecule": {"held_by": "2 bonds between its Hf and the face's O and 2 hydrogen bonds between its Cl and the face's H", "shortest_distances_Å": {"its Hf to the face's O": 2.32, "its Cl to the face's H": 2.36}, "its_most_stretched_bond": "Hf–Cl, by 6%", "bader_charge_of_the_bound_molecule_e": -0.04, "binding_energy_eV": {"r²SCAN+rVV10": -1.32, "rev-vdW-DF2": -1.03, "optB88-vdW": -1.28, "HSE06-D3(BJ)": -1.36, "ωB97M-V": -1.44, "spread": "0.41 eV (31%)"}, "vibrations": "calculated", "desorption": {"log10_prefactor_per_second_at_250_C": 17.4, "log10_rate_constant_per_second": {"r²SCAN+rVV10": [3.0, 5.7, 7.6], "rev-vdW-DF2": [6.4, 8.5, 9.9], "optB88-vdW": [3.5, 6.2, 8.0], "HSE06-D3(BJ)": [2.5, 5.4, 7.3], "ωB97M-V": [1.6, 4.6, 6.7], "spread": [4.8, 3.9, 3.2]}}}, "fastest_reaction_by_r²SCAN+rVV10_at_250_C": {"equation": "O–H* + HfCl₄ → O–HfCl₃* + HCl", "sort": "exchange of its Cl with the face's O–H", "lengths_at_its_top_Å": {"O–H, parting": 1.39, "H–Cl, forming": 1.43, "Hf–O, forming": 2.1}, "reaction_energy_with_the_by_product_in_the_gas_eV": {"r²SCAN+rVV10": -0.56, "rev-vdW-DF2": -0.43, "optB88-vdW": -0.59, "HSE06-D3(BJ)": -0.66, "ωB97M-V": -0.67, "spread": "0.24 eV (43%)"}, "desorption_barrier_of_the_by_product_eV": {"r²SCAN+rVV10": 0.5, "rev-vdW-DF2": 0.4, "optB88-vdW": 0.49, "HSE06-D3(BJ)": 0.43, "ωB97M-V": 0.49, "spread": "0.10 eV (20%)"}, "vibrations": "calculated", "log10_prefactor_per_second_at_250_C": 12.5}, "log10_rate_of_the_fastest_reaction_per_site_per_second": {"r²SCAN+rVV10": [4.2, 4.1, 4.0], "rev-vdW-DF2": [4.1, 3.7, 3.1], "optB88-vdW": [4.2, 4.1, 4.0], "HSE06-D3(BJ)": [4.2, 4.1, 4.0], "ωB97M-V": [4.1, 4.1, 4.0], "spread": [0.1, 0.4, 0.9]}}}, "inhibitor_on_the_clean_surfaces": {"oxidised Ru": {"cell": "1.57 nm², 132 atoms before the gas, 1×1 k-points and 540 eV", "doubts": ["Some of these results are doubtful; see the notes after them."], "whole_molecule": {"held_by": "1 bond between its N and the face's Ru", "shortest_distances_Å": {"its N to the face's Ru": 2.05}, "bader_charge_of_the_bound_molecule_e": 0.25, "binding_energy_eV": {"r²SCAN+rVV10": -1.71, "rev-vdW-DF2": -1.36, "optB88-vdW": -1.5, "spread": "0.35 eV (20%)"}, "vibrations": "calculated", "desorption": {"log10_prefactor_per_second_at_250_C": 17.3, "log10_rate_constant_per_second": {"r²SCAN+rVV10": [-1.5, 2.1, 4.5], "rev-vdW-DF2": [2.6, 5.5, 7.4], "optB88-vdW": [1.0, 4.2, 6.3], "spread": [4.1, 3.4, 2.9]}}}, "fastest_reaction_by_r²SCAN+rVV10_at_250_C": {"equation": "pyridine → C₅H₄N* + H*, by C–H scission (one of its paths)", "sort": "scission of one of its C–H bonds", "lengths_at_its_top_Å": {"C–H, parting": 1.25, "H–O, forming": 1.39, "C–O, forming": 1.43}, "bader_charge_of_the_gas's_atoms_at_its_end_e": 1.32, "barrier_eV": {"r²SCAN+rVV10": 2.06, "rev-vdW-DF2": 1.9, "optB88-vdW": 1.95, "spread": "0.16 eV (8%)"}, "top_eV": {"r²SCAN+rVV10": 0.35, "rev-vdW-DF2": 0.53, "optB88-vdW": 0.45, "spread": "0.18 eV (51%)"}, "reaction_energy_eV": {"r²SCAN+rVV10": -1.74, "rev-vdW-DF2": -1.23, "optB88-vdW": -1.34, "spread": "0.51 eV (29%)"}, "vibrations": "calculated", "log10_prefactor_per_second_at_250_C": 12.4}, "log10_rate_of_the_fastest_reaction_per_site_per_second": {"r²SCAN+rVV10": [-10.5, -6.2, -3.2], "rev-vdW-DF2": [-8.6, -4.9, -4.2], "optB88-vdW": [-9.2, -5.1, -3.5], "spread": [1.9, 1.3, 1.0]}, "other_reactions": [{"equation": "pyridine → C₅H₄N* + H*, by C–H scission (one of its paths)", "r²SCAN+rVV10": {"reaction_energy_eV": -0.55}, "notes_on_the_results": {"doubts": ["At 250 °C its product mostly falls back."]}}, {"equation": "pyridine → C₅H₅N*, with new covalent bonds", "doubts": ["Some of these results are doubtful; see the notes after them."], "r²SCAN+rVV10": {"top_eV": 0.51, "reaction_energy_eV": -0.39}, "notes_on_the_results": {"doubts": ["At 250 °C its product mostly falls back.", "A stretch of its way has no located saddle, and a higher one may lie there."]}}], "notes_on_the_results": {"doubts": ["The face has rearranged under the bound molecule, in that 1 of its Ru–O bonds parted. The binding includes that, and no barrier to it was searched for."]}}, "SiO₂": {"cell": "1.45 nm², 101 atoms before the gas, 1×1 k-points and 540 eV", "whole_molecule": {"held_by": "1 hydrogen bond between its N and the face's H", "shortest_distances_Å": {"its N to the face's H": 1.55}, "bader_charge_of_the_bound_molecule_e": 0.1, "binding_energy_eV": {"r²SCAN+rVV10": -1.17, "rev-vdW-DF2": -1.15, "optB88-vdW": -1.32, "HSE06-D3(BJ)": -1.28, "ωB97M-V": -1.12, "spread": "0.20 eV (17%)"}, "vibrations": "calculated", "desorption": {"log10_prefactor_per_second_at_250_C": 16.7, "log10_rate_constant_per_second": {"r²SCAN+rVV10": [3.8, 6.3, 7.9], "rev-vdW-DF2": [4.1, 6.5, 8.1], "optB88-vdW": [2.1, 4.9, 6.8], "HSE06-D3(BJ)": [2.5, 5.3, 7.1], "ωB97M-V": [4.4, 6.7, 8.3], "spread": [2.3, 1.8, 1.5]}}}, "reactions": "None was found, of the sorts that are searched."}}, "inhibitor_layers": {"oxidised Ru": {"form": "a layer of whole pyridine molecules (pyridine → pyridine*)", "doubts": ["Some of these results are doubtful; see the notes after them."], "molecules_in_the_cell": 3, "molecules_per_nm2": 1.9, "height_Å": 4.4, "bonds_to_the_face": {"N–Ru": {"for_each_molecule": 1.0, "mean_Å": 2.07}}, "share_of_the_face_hidden_from_above": 0.42, "widest_opening_from_above_Å": 6.2, "widest_opening_with_one_missing_Å": 7.8, "face's_protons_left_in_the_cell": {"O–H": 6}, "energy_of_adding_the_first_eV": {"r²SCAN+rVV10": -1.68, "rev-vdW-DF2": -1.48, "optB88-vdW": -1.62, "spread": "0.20 eV (12%)"}, "notes_on_the_results": {"doubts": ["The layer that we call full hides 42% of the face, not counting the face's own groups, and has an opening 6.2 Å wide. One more molecule can be added, and only our criterion on its energy stops the layer there."]}}, "SiO₂": {"form": "a layer of whole pyridine molecules (pyridine → pyridine*)", "doubts": ["Some of these results are doubtful; see the notes after them."], "molecules_in_the_cell": 3, "molecules_per_nm2": 2.1, "height_Å": 2.8, "hydrogen_bonds": {"the face's O–H to its N": {"for_each_molecule": 1.0, "mean_Å": 1.63}}, "share_of_the_face_hidden_from_above": 0.55, "widest_opening_from_above_Å": 5.6, "widest_opening_with_one_missing_Å": 5.7, "face's_protons_left_in_the_cell": {"O–H": 6}, "energy_of_adding_the_first_eV": {"r²SCAN+rVV10": -1.17, "rev-vdW-DF2": -1.15, "optB88-vdW": -1.32, "HSE06-D3(BJ)": -1.28, "ωB97M-V": -1.12, "spread": "0.20 eV (17%)"}, "notes_on_the_results": {"doubts": ["By r²SCAN+rVV10 this form wouldn't be taken up in 100 s at 100 Pa and then stay for a second, between 100 and 300 °C, so the layer may not form.", "The layer that we call full hides 55% of the face, not counting the face's own groups, and has an opening 5.6 Å wide. One more molecule can be added, and only our criterion on its energy stops the layer there."]}}}, "precursor_on_a_full_layer": {"oxidised Ru": {"note": "These take the layer as given, though r²SCAN+rVV10 doesn't show it to stay at 150 or 250 or 350 °C.", "cell": "1.57 nm², with 165 atoms in the slab and its layer, 1×1 k-points and a cutoff of 540 eV", "not_searched": ["No further reaction was searched, since in the learned potential the precursor reacts freely with the face itself."], "whole_molecule": {"held_by": "bonding of its Hf to the face's O and hydrogen bonding of its Cl to the face's H", "shortest_distances_Å": {"its Cl to the face's H": 2.06, "its Hf to the face's O": 2.06}, "height_of_its_Hf_above_the_undisturbed_layer's_highest_heavy_atom_Å": -2.4, "bader_charge_of_the_bound_molecule_e": -0.11, "binding_energy_eV": {"r²SCAN+rVV10": -2.95, "rev-vdW-DF2": -2.5, "optB88-vdW": -2.78, "spread": "0.45 eV (15%)"}, "vibrations": "estimated", "desorption": {"log10_prefactor_per_second_at_250_C": 18.7, "log10_rate_constant_per_second": {"r²SCAN+rVV10": [-15.4, -8.8, -4.4], "rev-vdW-DF2": [-10.0, -4.5, -0.8], "optB88-vdW": [-13.3, -7.2, -3.0], "spread": [5.4, 4.3, 3.6]}}}, "fastest_reaction_by_r²SCAN+rVV10_at_250_C": {"equation": "HfCl₄ → HfCl₃* + Cl*", "doubts": ["Some of these results are doubtful; see the notes after them."], "sort": "scission of its Hf–Cl bond", "reaction_energy_eV": {"r²SCAN+rVV10": -3.13, "rev-vdW-DF2": -2.53, "optB88-vdW": -2.89, "spread": "0.60 eV (19%)"}, "vibrations": "from the clean face and estimated", "notes_on_the_results": {"doubts": ["No barrier was found on the path to its product, so its rate is an upper limit.", "That nothing hinders its way from the gas is the learned potential's finding alone.", "The search met a form of the layer that lies 0.18 eV below the one that it was given, and its energies count from that."]}}, "log10_rate_of_the_fastest_reaction_per_site_per_second": {"r²SCAN+rVV10": [4.2, 4.1, 4.1], "rev-vdW-DF2": [4.2, 4.1, 4.0], "optB88-vdW": [4.2, 4.1, 4.1], "spread": [0.0, 0.0, 0.1]}, "notes_on_the_results": {"doubts": ["The search met a form of the layer that lies 0.18 eV below the one that it was given, and its energies count from that."]}}, "SiO₂": "It wasn't calculated, since this layer isn't shown to stay at any of these temperatures, by any of the methods."}, "precursor_on_a_layer_with_one_molecule_missing": {"oxidised Ru": {"note": "These take the layer as given, though r²SCAN+rVV10 doesn't show it to stay at 150 or 250 or 350 °C.", "cell": "1.57 nm², with 154 atoms in the slab and its layer, 1×1 k-points and a cutoff of 540 eV", "whole_molecule": {"held_by": "bonding of its Hf to the face's O, bonding of its Cl to the face's Ru and hydrogen bonding of its Cl to the face's H", "shortest_distances_Å": {"its Cl to the face's Ru": 2.76, "its Hf to the face's O": 2.08}, "height_of_its_Hf_above_the_undisturbed_layer's_highest_heavy_atom_Å": -2.4, "bader_charge_of_the_bound_molecule_e": -0.08, "binding_energy_eV": {"r²SCAN+rVV10": -2.73, "rev-vdW-DF2": -2.31, "optB88-vdW": -2.56, "spread": "0.42 eV (15%)"}, "vibrations": "estimated", "desorption": {"log10_prefactor_per_second_at_250_C": 18.7, "log10_rate_constant_per_second": {"r²SCAN+rVV10": [-12.8, -6.8, -2.7], "rev-vdW-DF2": [-7.8, -2.7, 0.7], "optB88-vdW": [-10.8, -5.1, -1.3], "spread": [5.0, 4.1, 3.4]}}}, "reactions": "No further reaction was searched, since in the learned potential the precursor reacts freely with the face itself. The products of scission of its Hf–Cl bond didn't keep their bonds as DFT relaxed them.", "notes_on_the_results": {"doubts": ["The precursor binds less strongly here than on the full layer. That layer's pose was tried here too, less the missing molecule, and did worse than there."]}}, "SiO₂": "It wasn't calculated, since this layer isn't shown to stay at any of these temperatures, by any of the methods."}, "run_times": {"about": "Measured hours of all the calculations that this pair draws on, most of which other records share. A card is a GPU.", "programs": ["dft", "dft", "PET-MAD-S 1.6.0", "PET-OMat-S 1.0.0", "dft-python", "dft-python", "simple-dftd3 1.7"], "r²SCAN+rVV10": {"core_hours": 1805.83, "card_hours": 3.6}, "rev-vdW-DF2": {"core_hours": 180.43}, "optB88-vdW": {"core_hours": 211.65}, "HSE06-D3(BJ)": {"core_hours": 0.19, "card_hours": 0.05}, "ωB97M-V": {"core_hours": 0.42, "card_hours": 0.11}, "searches, and other runs": {"core_hours": 955.28, "card_hours": 0.15}}}